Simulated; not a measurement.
{"formula": "CsRbSb2O4", "space_group": "C2", "property": "refractive index and optical absorption", "method": {"name": "r²SCAN by independent particles, moved to HSE06's gap, without excitons, local fields, phonons or spin–orbit coupling", "program": "dft", "known_error": "In our tests on 54 crystals with direct gaps over 1.2 eV, it missed the refractive index measured below the gap by 3% on average, while Abbe numbers were about a quarter too high, and absorption near the edge was often only half the measured."}, "notes": ["If p, d or f levels of Sb form a band edge, spin–orbit coupling mixes them, which can brighten a weak or forbidden transition, though not one that parity forbids, and can shrink the spread between polarisations.", "The onsets share the error of HSE06's gap. In our tests on 31 oxides and halides of Zn, Cd, Ga, In, Ge, Sn or Sb, HSE06's gap was nearly always narrower than the measured one, by 0.55 eV on average.", "Coordinates of k are in the reciprocal axes of the conventional cell.", "The remaining notes are on the crystal's structure and ground state.", "The gap in r²SCAN is typically 20 to 30% too narrow, by our tests."], "structure": {"cell": {"a": 8.04, "b": 9.664, "c": 5.583, "beta": 122.6}, "sites": [["Cs", "2a", 0, 0, 0], ["Rb", "2b", 0, 0.7106, 0.5], ["Sb", "2a", 0, 0.4322, 0], ["Sb", "2b", 0, 0.2662, 0.5], ["O", "4c", 0.1735, 0.3921, 0.4539], ["O", "4c", 0.1743, 0.3054, 0.9571]], "relaxed_in": "r²SCAN", "starting_structure": "a calculated one from the Open Quantum Materials Database"}, "values": {"refractive_index_at_long_wavelengths": 1.86, "electronic_permittivity": 3.48, "refractive_index_at_589_nm": 1.92, "refractive_index_at_589_nm_by_polarisation": {"along b": 1.84, "nearly perpendicular to the bc plane": 1.91, "at 6° from c": 2.01}, "birefringence_at_long_wavelengths": 0.148, "birefringence_at_589_nm": 0.166, "abbe_number": 20, "onset_of_direct_absorption_at_1_per_μm_eV": 3.45, "onset_above_band_gap_eV": 0.07, "onset_of_direct_absorption_at_10_per_μm_eV": 4.49, "direct_absorption_at_589_nm_per_μm": 0, "efficiency_of_an_ideal_solar_cell_0.5_μm_thick_by_direct_absorption_percent": 1.3}, "ground_state": {"method": "r²SCAN", "program": "dft", "energy_above_hull_meV_per_atom": 7, "magnetic_order": "none"}, "notes_on_the_results": {"notes": ["Every transition is moved up by 0.66 eV, which makes the least direct gap 3.41 eV, as in HSE06. The band gap in HSE06 is 3.38 eV, and without phonons nothing is absorbed between the two.", "The transition across r²SCAN's least direct gap, at a point near k = (0.19, 1, 0.05), is weak: its Kane energy 2|p|²/m is 0.29 eV, as a mean over polarisations. The first transition at that point whose mean Kane energy is 1 eV or more lies 1.08 eV higher.", "Some polarisation reaches 1 per μm at 3.41 eV, and at 4.36 eV all of them do, a spread of 0.95 eV. The first polarisation lies along b and the last nearly perpendicular to the ab plane, 90° apart.", "Up to 10 eV, the mean ε₂, smoothed by 0.1 eV, has peaks of 3.1 at 4.9 eV, 4.2 at 6.6 eV and 3.2 at 9.0 eV."]}, "run_times": {"this_property": ["HSE06 single point with band energies (8 atoms, 60 k-points, bands at 5 k-points): 21 s on 16 vCPUs (Intel Xeon).", "r²SCAN single point with independent-particle optics (8 atoms, 80 k-points, 71 bands, k·p interpolation between the k-points): 43 s on 4 vCPUs (Intel Xeon).", "r²SCAN single point with independent-particle optics (8 atoms, 80 k-points, 1 k-point for the optics, 16 empty bands): 20 s on 4 vCPUs (Intel Xeon).", "Together these used 9.8 vCPU-minutes."]}}